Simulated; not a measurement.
{"material": "amorphous Nd₂O₃ on monolayer MoTe₂", "family": "amorphous insulators on monolayer channels", "design": {"channel": "MoTe2", "host": "Nd", "guest": null, "share": 0.5, "nitrogen": 0}, "what": "one periodic stack of amorphous Nd₂O₃ and monolayer MoTe₂, with two interfaces", "formula": "Mo12Nd50H8O79Te24", "method": "A stack is periodic, with one perfect trigonal prismatic sheet of 12 formula units between the two faces of a film of the insulator. The film was melted and quenched alone by the learned potential PET-MAD, with every mass set to 25 u, and four hydrogens on each face, which extra anions balance (two H₂O in an oxide). Restraints kept it within 21 Å, the anions apart, and each hydrogen on an anion near its face. That potential, with D3's dispersion, laid the sheet on the film and set the stack's height. Then r²SCAN+rVV10 relaxed its atoms for up to about eight steps at Γ, and r²SCAN at one other k-point lined up the sheet and the film's middle by the potentials at their atoms. The insulator's edges are medians over 6 cells of the glass alone, which PET-MAD quenched and r²SCAN relaxed. They are from PBE0 with 1/ε∞ of exact exchange, in one snapshot of PET-MAD's zero-point and 300 K vibrations. The sheet is cut from the 2H crystal, as r²SCAN+rVV10 relaxes that. Its edges are the free sheet's in HSE06, each moved as spin–orbit coupling moves r²SCAN's. The code is our DFT code, but for the crystal, the spin–orbit shifts and the glass's ε∞, which are VASP's.", "check_against_measurements": {"summary": "This method failed its check, against 20 barriers for holes by photoemission on MoS₂ and WS₂ of one or more layers. A change of insulator was 1.31 eV off (root mean square), where 0.5 was allowed and predicting no change gives 1.28. The values were 1.0 eV off, and the worst, one each of TiO₂ and ZnO, 2.5 eV. Three changes of channel on silica were 0.95 eV off, against 0.57. Six conduction edges by internal photoemission were from 0.4 eV too low to 1.4 eV too high. These figures are from before hydrogen was tethered to the anions in the melt. The channel's gap, which the barrier for electrons subtracts, is unchecked, as are the density, the permittivity and the bonds.", "properties": {}}, "known_limit": "Where our DFT code holds a lanthanide's 4f shell in the core, it uses pslibrary's PAW files with an added f projector. That projector was set by agreement with VASP, so a repeat in VASP isn't wholly independent.", "caveats": ["The barriers rest on the dipoles of the film's faces, which the potential and the assumed amount of hydrogen set, and the standard errors leave that out. The potential feels no long-range field, and nothing keeps a film unpolarised. So a stack's barriers are for the film's middle, between faces whose own can differ by 2 eV. An insulator that is grown on a sheet may meet it quite differently, and its screening of the sheet's gap isn't included.", "A stack has a gap if r²SCAN gives it over 0.3 eV at its one k-point. The others are averaged in, and the mean is unsound if they are the majority.", "The learned potential treated Nd as La. DFT has Nd with its 4f shell in the core, so the edges leave out any 4f levels.", "By our own rule, a cell is partly crystallised if its cations' strongest Bragg peak is over half a perfect crystal's. Glassy ones have 0.15 to 0.4 of it, and some lie between.", "The hybrid's gaps of these glasses can miss those of real films by about 2 eV either way. Silica's is 9.9 eV against a measured 8.9 (Afanas'ev and Stesmans, 2000).", "The quick quench leaves defects in some films, such as molecules of water, or silicon with under four anions."], "this_stack": {"electron_barrier_ev": 2.368, "hole_barrier_ev": 1.211, "r2scan_gap_at_one_k_point_ev": 1.31}, "mean_of_all_stacks": {"electron_barrier_ev": 2.948, "hole_barrier_ev": 0.632, "percent_with_a_gap": 93.75}, "partly_crystallised": false, "strongest_bragg_peak_of_the_cations": 0.353, "closest_pair_across_without_hydrogen": {"atoms": "Te–O", "angstrom": 3.22}, "hydrogens_on_no_anion": 0, "quench_ps": 15.0, "structure_from_learned_potential": {"lattice_angstrom": [[12.271, 0.0, 0.0], [-6.135, 10.627, 0.0], [0.0, 0.0, 25.76]], "sites_fractional": [["Mo", 0.1329, 0.6567, 0.0615], ["Te", 0.8033, 0.3267, 0.9916], ["Te", 0.8016, 0.3255, 0.1309], ["Mo", 0.3007, 0.9913, 0.0612], ["Te", 0.968, 0.658, 0.991], ["Te", 0.9692, 0.6586, 0.1318], ["Mo", 0.1353, 0.1581, 0.0616], ["Te", 0.8039, 0.8249, 0.9941], ["Te", 0.8049, 0.8269, 0.1301], ["Mo", 0.3005, 0.491, 0.0625], ["Te", 0.9702, 0.1601, 0.991], ["Te", 0.9702, 0.1585, 0.1313], ["Mo", 0.4664, 0.8224, 0.0608], ["Te", 0.1346, 0.4907, 0.992], ["Te", 0.1336, 0.4913, 0.1316], ["Mo", 0.4684, 0.3293, 0.0626], ["Te", 0.1352, 0.9921, 0.9907], ["Te", 0.1369, 0.9924, 0.1314], ["Mo", 0.6341, 0.6582, 0.0619], ["Te", 0.3013, 0.3264, 0.9927], ["Te", 0.3008, 0.325, 0.1328], ["Mo", 0.8057, 0.9945, 0.061], ["Te", 0.4663, 0.6549, 0.992], ["Te", 0.467, 0.6582, 0.1311], ["Mo", 0.6366, 0.1609, 0.0608], ["Te", 0.2991, 0.8222, 0.9918], ["Te", 0.3004, 0.8234, 0.1301], ["Mo", 0.8028, 0.4933, 0.0615], ["Te", 0.468, 0.1633, 0.9935], ["Te", 0.4687, 0.1595, 0.1304], ["Mo", 0.9724, 0.8255, 0.0617], ["Te", 0.6353, 0.493, 0.9919], ["Te", 0.6365, 0.4931, 0.1315], ["Mo", 0.9683, 0.3244, 0.0617], ["Te", 0.637, 0.9913, 0.992], ["Te", 0.6343, 0.9911, 0.1284], ["Nd", 0.8443, 0.434, 0.7956], ["Nd", 0.2234, 0.8391, 0.5062], ["O", 0.1297, 0.3903, 0.6906], ["Nd", 0.0588, 0.5449, 0.6721], ["Nd", 0.8026, 0.7805, 0.8635], ["O", 0.1065, 0.3258, 0.2666], ["Nd", 0.8975, 0.5913, 0.2818], ["Nd", 0.3582, 0.6408, 0.522], ["O", 0.4127, 0.9632, 0.736], ["Nd", 0.4144, 0.8845, 0.6501], ["O", 0.7521, 0.9691, 0.3263], ["Nd", 0.0646, 0.9154, 0.6343], ["Nd", 0.4738, 0.1834, 0.8458], ["Nd", 0.157, 0.3041, 0.6007], ["O", 0.4984, 0.2826, 0.7593], ["Nd", 0.3997, 0.6537, 0.3782], ["O", 0.2649, 0.7001, 0.6925], ["O", 0.3161, 0.3013, 0.5516], ["O", 0.2698, 0.9578, 0.6407], ["O", 0.5027, 0.3203, 0.476], ["O", 0.7539, 0.6553, 0.2658], ["O", 0.5239, 0.8263, 0.4543], ["O", 0.9818, 0.6976, 0.6573], ["Nd", 0.2522, 0.3087, 0.3169], ["Nd", 0.4875, 0.1914, 0.2872], ["O", 0.7352, 0.5315, 0.8533], ["O", 0.7236, 0.3608, 0.2686], ["O", 0.3819, 0.8209, 0.5602], ["O", 0.7501, 0.5287, 0.7426], ["O", 0.1112, 0.6861, 0.2599], ["O", 0.5557, 0.2836, 0.3692], ["Nd", 0.698, 0.3395, 0.4996], ["O", 0.061, 0.1133, 0.4604], ["O", 0.2811, 0.6984, 0.837], ["O", 0.4466, 0.5428, 0.4631], ["Nd", 0.5738, 0.9965, 0.5234], ["O", 0.3692, 0.5523, 0.2946], ["O", 0.7795, 0.142, 0.2369], ["Nd", 0.5719, 0.466, 0.4023], ["Nd", 0.6332, 0.123, 0.7454], ["O", 0.5009, 0.1838, 0.6528], ["O", 0.8065, 0.094, 0.7289], ["O", 0.6263, 0.1176, 0.322], ["O", 0.0215, 0.7896, 0.8078], ["Nd", 0.8732, 0.117, 0.8322], ["Nd", 0.2093, 0.7913, 0.7724], ["O", 0.7816, 0.9585, 0.5105], ["Nd", 0.7632, 0.3213, 0.3651], ["Nd", 0.9231, 0.1858, 0.3093], ["Nd", 0.5471, 0.4879, 0.7913], ["O", 0.8772, 0.8363, 0.4217], ["O", 0.6906, 0.6996, 0.7826], ["O", 0.0977, 0.9705, 0.7258], ["O", 0.9595, 0.3315, 0.8239], ["O", 0.0788, 0.1946, 0.7886], ["O", 0.1935, 0.1567, 0.6473], ["Nd", 0.3548, 0.1402, 0.5807], ["O", 0.6376, 0.7911, 0.245], ["O", 0.9234, 0.451, 0.6024], ["O", 0.4605, 0.8513, 0.3385], ["O", 0.2103, 0.6501, 0.4704], ["O", 0.8815, 0.9349, 0.7852], ["O", 0.6115, 0.6753, 0.37], ["O", 0.5819, 0.7014, 0.5519], ["O", 0.2879, 0.2189, 0.3959], ["O", 0.6744, 0.2324, 0.8186], ["O", 0.8461, 0.8858, 0.6787], ["O", 0.1019, 0.3561, 0.501], ["Nd", 0.587, 0.9507, 0.2641], ["Nd", 0.1517, 0.4177, 0.782], ["O", 0.9669, 0.4288, 0.3261], ["O", 0.6714, 0.4341, 0.5784], ["O", 0.0007, 0.7299, 0.5076], ["Nd", 0.6843, 0.8634, 0.7428], ["O", 0.0024, 0.7811, 0.3398], ["Nd", 0.9098, 0.1788, 0.4835], ["Nd", 0.8785, 0.6115, 0.5755], ["Nd", 0.9736, 0.9249, 0.5051], ["O", 0.3119, 0.0515, 0.3345], ["Nd", 0.4142, 0.126, 0.4258], ["O", 0.6164, 0.142, 0.4441], ["Nd", 0.2362, 0.8351, 0.3246], ["O", 0.7578, 0.2047, 0.537], ["O", 0.3125, 0.5162, 0.5947], ["O", 0.6319, 0.0132, 0.6127], ["O", 0.468, 0.0041, 0.8884], ["Nd", 0.1061, 0.0092, 0.3822], ["Nd", 0.8001, 0.8099, 0.3281], ["Nd", 0.3907, 0.5729, 0.6791], ["O", 0.3973, 0.9656, 0.2492], ["Nd", 0.0916, 0.0108, 0.8215], ["Nd", 0.3272, 0.1078, 0.715], ["Nd", 0.6365, 0.9967, 0.3914], ["Nd", 0.0808, 0.4792, 0.4196], ["Nd", 0.2564, 0.3172, 0.4633], ["O", 0.6397, 0.9657, 0.8106], ["Nd", 0.5018, 0.8345, 0.8694], ["O", 0.2243, 0.4203, 0.3881], ["Nd", 0.8073, 0.2241, 0.6249], ["O", 0.4146, 0.0484, 0.5159], ["O", 0.0503, 0.0996, 0.3216], ["Nd", 0.6373, 0.3908, 0.674], ["Nd", 0.724, 0.8724, 0.6049], ["Nd", 0.1598, 0.5302, 0.2757], ["O", 0.9407, 0.1456, 0.6143], ["O", 0.9368, 0.9952, 0.8827], ["O", 0.1569, 0.9842, 0.5499], ["O", 0.452, 0.3639, 0.2841], ["O", 0.8634, 0.1968, 0.3982], ["O", 0.376, 0.5115, 0.7662], ["O", 0.2917, 0.041, 0.8072], ["O", 0.774, 0.5283, 0.3623], ["O", 0.5139, 0.484, 0.6519], ["Nd", 0.9954, 0.103, 0.7057], ["Nd", 0.5403, 0.5604, 0.2525], ["Nd", 0.9158, 0.6593, 0.4231], ["O", 0.8738, 0.4419, 0.4457], ["O", 0.053, 0.5659, 0.7612], ["O", 0.7784, 0.319, 0.7082], ["Nd", 0.5151, 0.4847, 0.558], ["O", 0.2126, 0.9149, 0.4271], ["O", 0.6258, 0.7618, 0.8876], ["Nd", 0.887, 0.7452, 0.7366], ["O", 0.8725, 0.8069, 0.5783], ["O", 0.2077, 0.6403, 0.3571], ["O", 0.7189, 0.5774, 0.4709], ["O", 0.4349, 0.3506, 0.8656], ["O", 0.5489, 0.7828, 0.6709], ["Nd", 0.6658, 0.7474, 0.4668], ["H", 0.3496, 0.9433, 0.2174], ["H", 0.7021, 0.8095, 0.2193], ["H", 0.8246, 0.1508, 0.2052], ["H", 0.7514, 0.3098, 0.2504], ["H", 0.4661, 0.0186, 0.9251], ["H", 0.2212, 0.6673, 0.8651], ["H", 0.4111, 0.3742, 0.8975], ["H", 0.712, 0.4968, 0.8878]]}, "structure_after_r2scan": {"lattice_angstrom": [[12.271, 0.0, 0.0], [-6.135, 10.627, 0.0], [0.0, 0.0, 25.76]], "sites_fractional": [["Mo", 0.1077, 0.6504, 0.0609], ["Te", 0.7756, 0.3202, 0.9907], ["Te", 0.7768, 0.3187, 0.1309], ["Mo", 0.2762, 0.9868, 0.0607], ["Te", 0.9417, 0.6511, 0.9909], ["Te", 0.9434, 0.6526, 0.1314], ["Mo", 0.1107, 0.1507, 0.0594], ["Te", 0.7776, 0.8173, 0.9912], ["Te", 0.7792, 0.8207, 0.1295], ["Mo", 0.2728, 0.4835, 0.0604], ["Te", 0.9439, 0.153, 0.9891], ["Te", 0.9455, 0.1523, 0.1285], ["Mo", 0.4429, 0.817, 0.0599], ["Te", 0.1083, 0.4855, 0.9901], ["Te", 0.1077, 0.4844, 0.131], ["Mo", 0.4431, 0.3227, 0.0616], ["Te", 0.1109, 0.9849, 0.9892], ["Te", 0.1112, 0.9867, 0.1309], ["Mo", 0.6086, 0.6527, 0.0612], ["Te", 0.2767, 0.3194, 0.9905], ["Te", 0.2738, 0.3181, 0.1309], ["Mo", 0.778, 0.9858, 0.0593], ["Te", 0.4412, 0.6493, 0.9903], ["Te", 0.4387, 0.6491, 0.1302], ["Mo", 0.6107, 0.1529, 0.0607], ["Te", 0.2749, 0.8178, 0.9913], ["Te", 0.2761, 0.8179, 0.1297], ["Mo", 0.7755, 0.4861, 0.0616], ["Te", 0.4441, 0.1573, 0.9924], ["Te", 0.4441, 0.1547, 0.1304], ["Mo", 0.9465, 0.8201, 0.0606], ["Te", 0.6099, 0.4873, 0.9918], ["Te", 0.6095, 0.4879, 0.132], ["Mo", 0.9429, 0.3194, 0.0602], ["Te", 0.6109, 0.9856, 0.9905], ["Te", 0.6097, 0.9838, 0.1291], ["Nd", 0.8609, 0.4299, 0.7776], ["Nd", 0.24, 0.8395, 0.5076], ["O", 0.0958, 0.3449, 0.6826], ["Nd", 0.0997, 0.5378, 0.6568], ["Nd", 0.7731, 0.7935, 0.8563], ["O", 0.1085, 0.3201, 0.2772], ["Nd", 0.9041, 0.6065, 0.291], ["Nd", 0.3701, 0.6364, 0.5328], ["O", 0.4269, 0.969, 0.7366], ["Nd", 0.4319, 0.8955, 0.6478], ["O", 0.7468, 0.9609, 0.3284], ["Nd", 0.0754, 0.9069, 0.6342], ["Nd", 0.4839, 0.1986, 0.837], ["Nd", 0.1623, 0.3011, 0.5976], ["O", 0.5007, 0.2896, 0.752], ["Nd", 0.3947, 0.6609, 0.3918], ["O", 0.2889, 0.7072, 0.6862], ["O", 0.3345, 0.3196, 0.5526], ["O", 0.2775, 0.952, 0.6434], ["O", 0.5184, 0.3216, 0.4831], ["O", 0.783, 0.6954, 0.2731], ["O", 0.5401, 0.8366, 0.4555], ["O", 0.9998, 0.6949, 0.659], ["Nd", 0.2641, 0.3249, 0.3252], ["Nd", 0.4943, 0.1991, 0.2961], ["O", 0.7247, 0.5776, 0.8547], ["O", 0.7387, 0.3775, 0.2768], ["O", 0.3953, 0.8219, 0.5611], ["O", 0.7461, 0.5259, 0.7397], ["O", 0.1156, 0.6837, 0.2688], ["O", 0.5633, 0.2858, 0.3754], ["Nd", 0.7157, 0.3315, 0.5054], ["O", 0.0794, 0.1091, 0.4661], ["O", 0.2933, 0.7263, 0.8255], ["O", 0.4516, 0.5426, 0.4656], ["Nd", 0.5817, 0.9978, 0.5247], ["O", 0.3628, 0.5509, 0.3098], ["O", 0.7876, 0.1333, 0.2427], ["Nd", 0.5793, 0.4653, 0.4082], ["Nd", 0.6434, 0.127, 0.7402], ["O", 0.4976, 0.1802, 0.6493], ["O", 0.8173, 0.101, 0.7159], ["O", 0.6347, 0.1253, 0.3259], ["O", 0.0284, 0.776, 0.794], ["Nd", 0.8905, 0.1192, 0.8235], ["Nd", 0.2035, 0.7717, 0.7539], ["O", 0.7947, 0.9482, 0.5121], ["Nd", 0.7703, 0.3237, 0.3705], ["Nd", 0.9244, 0.1787, 0.3171], ["Nd", 0.5552, 0.4933, 0.7859], ["O", 0.8823, 0.8335, 0.4278], ["O", 0.6793, 0.7066, 0.774], ["O", 0.1026, 0.9707, 0.7221], ["O", 0.9667, 0.3298, 0.8155], ["O", 0.0828, 0.1849, 0.7813], ["O", 0.1993, 0.1509, 0.6434], ["Nd", 0.354, 0.1411, 0.5811], ["O", 0.6022, 0.7763, 0.2355], ["O", 0.9423, 0.4466, 0.5968], ["O", 0.4599, 0.8531, 0.3437], ["O", 0.2449, 0.6507, 0.4731], ["O", 0.8824, 0.9289, 0.7805], ["O", 0.6131, 0.6666, 0.3693], ["O", 0.5881, 0.6975, 0.552], ["O", 0.3036, 0.2309, 0.3999], ["O", 0.6823, 0.2465, 0.8097], ["O", 0.8557, 0.8858, 0.675], ["O", 0.1056, 0.3485, 0.5061], ["Nd", 0.5914, 0.9522, 0.2695], ["Nd", 0.1507, 0.4001, 0.7682], ["O", 0.9732, 0.4224, 0.3388], ["O", 0.695, 0.4355, 0.5798], ["O", 0.0177, 0.7233, 0.5088], ["Nd", 0.6998, 0.8796, 0.7325], ["O", 0.0161, 0.7844, 0.3498], ["Nd", 0.9205, 0.1638, 0.4875], ["Nd", 0.8981, 0.6091, 0.5794], ["Nd", 0.9839, 0.9142, 0.5083], ["O", 0.3168, 0.0568, 0.3397], ["Nd", 0.4283, 0.1331, 0.4329], ["O", 0.6226, 0.1429, 0.4481], ["Nd", 0.2464, 0.8377, 0.3316], ["O", 0.7736, 0.1955, 0.5369], ["O", 0.2688, 0.5229, 0.6069], ["O", 0.6447, 0.0167, 0.613], ["O", 0.4742, 0.0268, 0.8876], ["Nd", 0.1327, 0.0223, 0.389], ["Nd", 0.8366, 0.8383, 0.3378], ["Nd", 0.4181, 0.5829, 0.674], ["O", 0.4144, 0.9818, 0.2535], ["Nd", 0.0877, 0.9914, 0.8137], ["Nd", 0.3312, 0.1033, 0.7137], ["Nd", 0.6398, 0.0013, 0.3931], ["Nd", 0.0852, 0.4785, 0.4307], ["Nd", 0.263, 0.3222, 0.4669], ["O", 0.6643, 0.9853, 0.8019], ["Nd", 0.502, 0.8682, 0.853], ["O", 0.2194, 0.4183, 0.3961], ["Nd", 0.8292, 0.2203, 0.6254], ["O", 0.4245, 0.0491, 0.5198], ["O", 0.0256, 0.067, 0.3308], ["Nd", 0.632, 0.3848, 0.6713], ["Nd", 0.7389, 0.873, 0.6012], ["Nd", 0.1563, 0.5258, 0.2924], ["O", 0.9524, 0.1335, 0.6044], ["O", 0.9431, 0.9958, 0.8777], ["O", 0.1675, 0.9729, 0.5511], ["O", 0.4583, 0.3738, 0.2917], ["O", 0.8612, 0.1852, 0.4043], ["O", 0.3753, 0.4993, 0.7561], ["O", 0.2968, 0.0637, 0.805], ["O", 0.777, 0.5293, 0.3666], ["O", 0.5242, 0.4875, 0.6425], ["Nd", 0.0086, 0.1015, 0.6981], ["Nd", 0.5587, 0.587, 0.2825], ["Nd", 0.9145, 0.657, 0.4285], ["O", 0.8776, 0.4437, 0.4498], ["O", 0.0726, 0.5466, 0.7464], ["O", 0.7801, 0.3181, 0.7003], ["Nd", 0.5464, 0.4848, 0.5496], ["O", 0.2369, 0.9213, 0.4301], ["O", 0.6079, 0.7916, 0.8898], ["Nd", 0.8813, 0.7413, 0.7331], ["O", 0.883, 0.7994, 0.5797], ["O", 0.204, 0.6436, 0.3684], ["O", 0.7197, 0.5809, 0.4761], ["O", 0.4685, 0.3698, 0.8643], ["O", 0.564, 0.7871, 0.6646], ["Nd", 0.6715, 0.7507, 0.4679], ["H", 0.3619, 0.9552, 0.223], ["H", 0.6877, 0.7974, 0.2274], ["H", 0.835, 0.144, 0.2115], ["H", 0.7642, 0.3274, 0.2564], ["H", 0.4042, 0.9963, 0.9114], ["H", 0.2309, 0.669, 0.8496], ["H", 0.4091, 0.3752, 0.8869], ["H", 0.6893, 0.5268, 0.8854]]}, "definitions": "The barrier for holes is the channel's valence edge less the insulator's, and that for electrons is the insulator's conduction edge less the channel's. By our own rule, the glass's valence edge passes over one filled level for every 20 anions, which in oxides usually puts it 0.2 to 0.7 eV under the highest, and with nitrogen can put it further. Its conduction edge passes over up to as many empty levels that are spread over fewer than ten atoms.", "run_times": ["r²SCAN and HSE06 on the channel in our DFT code, 2 runs (3 to 12 atoms): 17 to 235 s each on 16 vCPUs (AMD EPYC, Intel Xeon).", "melt, quench and vibrations of the glass with PET-MAD, 6 runs (95 atoms): 1,860 to 2,078 s each on 4 vCPUs (AMD EPYC).", "r²SCAN relaxation of the glass in our DFT code, 6 runs (95 atoms): 143 to 691 s each on 16 vCPUs (AMD EPYC, Intel Xeon).", "levels of the glass in our DFT code, once with HSE06 and twice with dielectric-dependent PBE0, 6 runs (95 atoms): 255 to 420 s each on 16 vCPUs (AMD EPYC, Intel Xeon).", "melt and quench of the film with PET-MAD, 16 runs (137 atoms): 1,646 to 2,741 s each on 4 vCPUs (AMD EPYC).", "relaxation of the sheet on the film with PET-MAD and D3, 16 runs (173 atoms): 263 to 683 s each on 4 vCPUs (AMD EPYC, Intel Xeon).", "r²SCAN+rVV10 relaxation of the stack in our DFT code, 16 runs (173 atoms): 135 to 342 s each on 16 vCPUs (AMD EPYC, Intel Xeon)."]}